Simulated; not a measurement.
{"formula": "RbFeMo2O8", "space_group": "P-3m1", "property": "the optical frequencies, with the atoms that move in each", "method": {"name": "lattice dynamics at Γ, starting from the crystal as relaxed in vdW-DF2", "program": "VASP 6.6.1", "run_in": "vdW-DF2", "as_run": ["VASP calculated the vibrations at Γ from displacements in vdW-DF2, for the relaxed crystal, in its magnetic order and averaged over that order's domains."], "in_general": "The harmonic frequencies at the zone centre of the primitive cell are calculated in the ground state's own method and magnetic order, for a metal or an insulator. They leave out the longitudinal shift, anharmonicity and the rest of the zone, so they can't show that a crystal is stable. Against 15 or more crystals' measurements, r²SCAN's and HSE06's highest frequency was typically 2 or 3% off, more if soft. Our DFT code gives the force constants, or VASP the forces on displaced atoms, from which our own scripts take them. The scripts impose the crystal's symmetry and the acoustic sum rule, and find the modes."}, "notes": ["VASP calculated the vibrations at Γ from displacements in vdW-DF2, for the relaxed crystal, in its magnetic order and averaged over that order's domains."], "caution": "Some of these results are doubtful; see the notes after them.", "structure": {"cell": {"a": 5.817, "c": 7.586}, "sites": [["Rb", "1a", 0, 0, 0], ["Fe", "1b", 0, 0, 0.5], ["Mo", "2d", "1/3", "2/3", 0.2659], ["O", "2d", "1/3", "2/3", 0.034], ["O", "6i", 0.1623, 0.8377, 0.3406]], "relaxed_in": "vdW-DF2", "starting_structure": "a calculated one from the Materials Project"}, "values": {"lowest_optical_vibration_at_Γ_in_cm⁻¹": -32, "highest_vibration_at_Γ_without_the_longitudinal_shift_in_cm⁻¹": 891}, "notes_on_the_results": {"notes": ["Optical vibrations at Γ in cm⁻¹, each with the element that has the largest share of its kinetic energy: 32i (100% O), 54 (×2, 74% O), 63 (×2, 77% Rb), 108 (80% Rb), 120 (100% O), 129 (×2, 68% O), 134 (×2, 92% O), 145 (76% Mo), 187 (×2, 77% Fe), 240 (62% Fe), 277 (×2, 97% O), 318 (×2, 99% O), 320 (×2, 81% O), 332 (68% O), 338 (×2, 76% O), 343 (95% O), 683 (×2, 78% O), 713 (×2, 78% O), 807 (83% O), 870 (81% O), 885 (97% O), 891 (100% O). In a polar crystal these are the transverse frequencies.", "The lowest frequency is too near zero to tell whether the crystal would distort, since for such a vibration a real one under 32 cm⁻¹ can't be told from an imaginary one.", "By site, the lowest vibration's kinetic energy is 100% O2.", "With an imaginary vibration, no element's frequency in step with its copies is given, nor the root mean square of all."], "on_the_method": {"caveats": ["The lowest frequency is too near zero to tell whether the crystal would distort, since for such a vibration a real one under 32 cm⁻¹ can't be told from an imaginary one."]}}, "run_times": {"this_calculation": ["VASP, vdW-DF2 forces in one displaced cell for Γ phonons, 22 runs (24 atoms, 48 k-points, spin-polarised): 14 to 35 min each on 16 vCPUs, summing to 9.1 h."]}}